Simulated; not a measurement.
{"formula": "ZnCr2Se4", "space_group": "Fd-3m", "property": "band gap", "method": {"name": "HSE06, without phonons or spin–orbit coupling", "program": "dft", "known_error": "In our tests on 44 magnetic insulators of 3d metals, HSE06 missed the measured gap, mostly an edge of absorption, by 0.7 eV on average, and was usually too wide."}, "notes": ["The least direct gap is taken within one spin.", "HSE06 can open a false gap in a magnetic chalcogenide, pnictide or intermetallic compound of V, Cr, Fe, Co or Ni that is really a metal, or make a real gap far too wide: in one of our tests three times the measured one.", "The remaining notes are on the crystal's structure and ground state.", "r²SCAN can choose the wrong magnetic order, or give one to a crystal that really has none."], "caution": "The crystal's structure or ground state is in some doubt; see the notes after the results.", "structure": {"origin_choice": 2, "cell": {"a": 10.536}, "sites": [["Zn", "8a", 0.125, 0.125, 0.125], ["Cr", "16d", 0.5, 0.5, 0.5], ["Se", "32e", 0.2594, 0.2594, 0.2594]], "relaxed_in": "r²SCAN", "starting_structure": "a calculated one from the Materials Project"}, "values": {"band_gap_eV": 1.17, "gap_type": "between opposite spins", "valence_top_at": "Γ", "conduction_bottom_at": "Γ", "least_direct_gap_eV": 1.36, "least_direct_gap_at": "Γ"}, "measured": ["The measured optical gap is 1.28 eV, at room temperature, by optical measurement, on a single crystal, taken here to be of the form with space group Fd-3m (quoted by Jendrzejewska et al., International Journal of Molecular Sciences, 2024).", "A measured optical gap includes the effect of vibrations, which usually narrow it, by as much as 1 eV in the widest gaps. The exciton's binding lowers it too, and only some calculations include that. It can lie above a calculated one where the gap is indirect or forbidden, or where it is read from a Tauc plot, which depends on the kind of transition that is assumed.", "Measured: band gap 1.28 eV (cubic normal spinel, single crystal, 300 K, optical).", "Measured: optical gap 1.3 eV (spinel, 298 K).", "Measured: optical gap 1.28 eV (spinel, absorption edge)."], "ground_state": {"method": "r²SCAN", "program": "dft", "energy_above_hull_meV_per_atom": 0, "band_gap_eV": 0.68, "magnetic_order": "ferromagnetic"}, "notes_on_the_results": {"notes": ["The valence top is in the majority spin, and the conduction bottom in the other.", "The remaining notes are on the crystal's structure and ground state.", "The gap depends on the magnetic order: on the k-points of the final runs in r²SCAN, an order with opposed spins at +9.0 meV per Cr has a gap about 0.4 eV wider than the given order's."]}, "run_times": {"this_property": ["HSE06 single point with band energies (14 atoms, 3×3×3 k-mesh, bands at 4 k-points, spin-polarised): 37 s on 16 vCPUs (AMD EPYC).", "PBEsol+U single point, 6 runs (14 atoms, 2×2×2 k-mesh, spin-polarised): 7 to 12 s each on 4 vCPUs (AMD EPYC), summing to 57 s.", "PBEsol+U search for the lowest filling of the orbitals (14 atoms, 2×2×2 k-mesh, spin-polarised, light settings): 6 s on 4 vCPUs (AMD EPYC).", "HSE06 single point with band energies (14 atoms, 3×3×3 k-mesh, bands at 4 k-points, spin-polarised): 2.4 min on 16 vCPUs (AMD EPYC).", "Together these used 52 vCPU-minutes."]}}